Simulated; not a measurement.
{"formula": "BiAlO3", "space_group": "R3m", "property": "Bader charges", "method": {"name": "r²SCAN, with Bader's analysis of the density", "program": "our DFT code", "known_error": "In our tests on over 100 crystals, our DFT code's and VASP's mean charges of an element differed by 0.01 e in the median, and by about 0.3 e at most, in perchlorates, where our DFT code's match a calculation with all the electrons."}, "notes": ["A Bader charge is not an oxidation state: in a salt it's usually smaller, and in an alloy it also counts how the atoms share the space.", "Our own script averages the atoms' charges, and gives any maximum of the density on a bond between two like atoms of a non-metal or metalloid to those atoms.", "The values leave out spin–orbit coupling.", "The remaining notes are on the crystal's structure and ground state.", "A measured crystal that otherwise matches it is reported with a distortion to a lower symmetry, which the calculated one lacks.", "The measured crystal that matches it was made under high pressure, and may be only metastable at normal pressure.", "With spin–orbit coupling a gap in r²SCAN is usually too narrow, so it needn't be nearer the real one than the gap without."], "caution": "The crystal's structure or ground state is in some doubt; see the notes after the results.", "structure": {"cell": {"a": 5.375, "c": 6.728}, "sites": [["Bi", "3a", 0, 0, 0], ["Al", "3a", 0, 0, 0.4416], ["O", "9b", 0.161, 0.839, 0.2483]], "relaxed_in": "r²SCAN", "starting_structure": "a calculated one from the Open Quantum Materials Database"}, "values": {"mean_charges_e": {"Bi": 1.95, "Al": 2.6, "O": -1.52}, "mean_basin_volumes_Å3": {"Bi": 16.8, "Al": 3.2, "O": 12.0}}, "ground_state": {"method": "r²SCAN", "program": "our DFT code", "energy_above_hull_meV_per_atom": 57, "magnetic_order": "none"}, "notes_on_the_results": {"notes": ["The remaining notes are on the crystal's structure and ground state.", "The crystal's relaxation began in space group Cm with 5 atoms in the primitive cell, and ended within 0.03 Å of the higher symmetry of space group R3m.", "Another structure of this formula, one built by analogy with a form of BiGaO₃, in space group Pcca, lies 10 meV per atom below the crystal.", "Without spin–orbit coupling, a wide gap in r²SCAN of an oxide of Bi is typically within about 10% of the measured edge of absorption."]}, "run_times": {"this_property": ["Our DFT code, r²SCAN single point with Bader charges (5 atoms, 700 k-points): 10 s on 4 vCPUs (AMD EPYC)."]}}